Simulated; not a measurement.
{"formula": "MgCdZn2S4", "space_group": "I-42m", "property": "Seebeck coefficient against doping and temperature", "of": {"carriers": "holes"}, "method": {"name": "Boltzmann equation at a constant relaxation time, on HSE06's bands with spin–orbit coupling, as our own script fitted them to its levels and r²SCAN's", "program": "The DFT code and BoltzTraP2 26.3.1"}, "notes": ["BoltzTraP2 interpolated the bands from 189 k-points that symmetry leaves distinct, and misses further points near the edges by about 1 meV.", "Each mass is that of one parabolic band with as many holes and the same conductivity or Seebeck coefficient.", "The values without an axis are for grains of all orientations side by side.", "While one sign of carrier conducts, the coefficient depends on how the relaxation time changes with energy, and not on its length. The second set of values has scattering in proportion to the density of states, which in doped crystals missed measurements by more, nearly always falling short, and sometimes had the wrong sign.", "Doping only moves the Fermi level in the static crystal's bands, which is crude at 10²¹ per cm³. Phonon drag and polarons are left out, and whether the crystal can be so doped or so heated isn't calculated.", "The remaining notes are on the crystal's structure and ground state.", "The gap in r²SCAN is typically 20 to 30% too narrow, by our tests."], "caution": "Some of these results are doubtful; see the notes after them.", "values": {"net_doping_per_cm3": [1e+18, 1e+19, 1e+20, 1e+21], "seebeck_coefficient_microvolt_per_K": {"300 K": [591, 395, 214, 83], "600 K": [708, 510, 316, 144], "900 K": [766, 568, 371, 185]}, "seebeck_coefficient_with_scattering_by_density_of_states_microvolt_per_K": {"300 K": [484, 292, 134, 54], "600 K": [622, 424, 238, 97], "900 K": [692, 494, 301, 132]}, "seebeck_coefficient_by_axis_microvolt_per_K": {"a": {"300 K": [588, 392, 212, 83], "600 K": [707, 509, 315, 144], "900 K": [766, 568, 371, 185]}, "c": {"300 K": [598, 401, 220, 83], "600 K": [711, 513, 319, 144], "900 K": [767, 569, 372, 184]}}, "conductivity_over_relaxation_time_1e18_per_ohm_m_s": {"300 K": [0.026, 0.26, 2.6, 26], "600 K": [0.025, 0.25, 2.5, 25], "900 K": [0.025, 0.25, 2.5, 25]}, "conductivity_over_relaxation_time_by_axis_1e18_per_ohm_m_s": {"a": {"300 K": [0.027, 0.27, 2.6, 26], "600 K": [0.026, 0.26, 2.6, 26], "900 K": [0.025, 0.25, 2.5, 25]}, "c": {"300 K": [0.024, 0.24, 2.4, 25], "600 K": [0.024, 0.24, 2.4, 25], "900 K": [0.024, 0.24, 2.4, 24]}}, "fermi_level_below_the_valence_band_top_eV": {"300 K": [-0.1, -0.04, 0.03, 0.16], "600 K": [-0.27, -0.15, -0.03, 0.14], "900 K": [-0.47, -0.29, -0.11, 0.11]}, "conductivity_mass_in_electron_masses": {"300 K": [1.1, 1.1, 1.1, 1.1], "600 K": [1.1, 1.1, 1.1, 1.1], "900 K": [1.1, 1.1, 1.1, 1.1]}, "seebeck_mass_in_electron_masses": {"300 K": [2.1, 2.2, 2.3, 2.9], "600 K": [2.6, 2.6, 2.7, 2.9], "900 K": [2.8, 2.8, 2.8, 2.8]}, "highest_power_factor_over_relaxation_time_1e10_W_per_m_K2_s": {"300 K": 18, "600 K": 52, "900 K": 84}, "doping_at_that_power_factor_per_cm3": {"300 K": 7e+20, "600 K": 1e+21, "900 K": 1e+21}, "seebeck_coefficient_at_that_power_factor_microvolt_per_K": {"300 K": 98, "600 K": 144, "900 K": 185}, "with_a_coefficient_of_at_least_100_microvolt_per_K": {"highest_power_factor_over_relaxation_time_1e10_W_per_m_K2_s": {"300 K": 18}, "doping_at_that_power_factor_per_cm3": {"300 K": 7e+20}, "seebeck_coefficient_at_that_power_factor_microvolt_per_K": {"300 K": 100}}, "gap_of_these_bands_eV": 3.18}, "structure": {"cell": {"a": 5.55, "c": 11.262}, "sites": [["Mg", "2a", 0, 0, 0], ["Cd", "2b", 0, 0, 0.5], ["Zn", "4d", 0, 0.5, 0.25], ["S", "8i", 0.2425, 0.2425, 0.1347]], "relaxed_in": "r²SCAN", "starting_structure": "a calculated one from the Alexandria database"}, "ground_state": {"method": "r²SCAN", "program": "dft", "energy_above_hull_meV_per_atom": 25, "magnetic_order": "none"}, "notes_on_the_results": {"notes": ["The bands are r²SCAN's, corrected by a fit to HSE06's own levels at 46 k-points. Near the edges the fit misses a point that is left out of it by about 2 meV, on average.", "The bands have a gap of 3.18 eV, against a gap of 2.59 eV in r²SCAN with spin–orbit coupling.", "Within 0.3 eV of their top, the valence bands have maxima at Γ (one valley), at Γ (one valley, 0.02 eV lower) and at Γ (one valley, 0.10 eV lower).", "The highest power factor is sought among the dopings of 10¹⁷ to 10²¹ per cm³ that give the coefficient the carriers' own sign, and leave the Fermi level within 0.5 eV of the gap. At 600 and 900 K it is still rising at one of those limits. At 300 K its coefficient is under 100 μV/K in size, so the carriers' own conduction of heat would leave a poor thermoelectric."], "on_the_method": {"known_error": "In our only tests with gaps over 1 eV in r²SCAN, on three oxides and TiCoSb, whose gaps reach 2.2 eV, it fell short of all 14 measured coefficients, typically by a third."}}, "run_times": {"this_property": ["r²SCAN+SOC single point with band energies, 3 runs (8 atoms, 75 k-points): from 13 s (bands at 30 k-points) to 26 s (bands at 100 k-points) on 16 vCPUs (AMD EPYC), summing to 61 s.", "r²SCAN+SOC single point with band energies, 2 runs (8 atoms, 75 k-points): 17 s (bands at 6 k-points) and 22 s (bands at 8 k-points) on 4 vCPUs (AMD EPYC).", "Gaussian-process model of a hybrid's correction to the bands, 3 runs: 1 to 2 s each on 4 vCPUs (Intel Xeon), summing to 5 s.", "HSE06+SOC single point with band energies, 2 runs (8 atoms, 32 k-points, light settings): 2.5 min (bands at 17 k-points) and 2.6 min (bands at 21 k-points) on 16 vCPUs.", "BoltzTraP2, band interpolation and Boltzmann transport (8 atoms, 14 bands, 189 irreducible k-points): 6 s on 4 vCPUs (Intel Xeon).", "BoltzTraP2, band interpolation and search for valleys (8 atoms, 14 bands, 189 irreducible k-points): 3 s on 4 vCPUs (Intel Xeon).", "Together these used 1.7 vCPU-hours."]}}